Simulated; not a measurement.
{"material": "amorphous As₃₀Ge₂₆Te₄₄", "family": "selector and phase-change alloys", "design": {"base": "Te", "second": "Ge", "second_percent": 26, "third": "As", "third_percent": 30, "fourth": null, "fourth_percent": 0}, "nominal_atomic_percent": {"As": 30.0, "Ge": 26.0, "Te": 44.0}, "method": "One cell of this glass, which learned potentials quenched from the melt and DFT then relaxed. One cell's values scatter about the glass's. The melts were cooled under a load, which was chosen to bring six trial glasses near their measured densities. So fast a quench leaves more disorder than a real glass has, and the composition may really crystallise or unmix. VASP then calculated the cells in r²SCAN+rVV10 at one k-point, without spin. A cell counts as relaxed if no force is over 0.15 eV/Å. A learned potential proposes how the ions follow a strain or a field, and directions in which it slides are pinned. That can leave one cell's modulus a fifth too high. The moduli are Voigt's averages, an upper bound. Neighbours are counted within 0.4 Å of the sum of their covalent radii but not across four-membered rings, and their means are over the atoms. The mean bond length averages each kind of bond's median. The formation energy is from the elements' crystals and molecules, whose runs had their own cutoff and k-meshes, with no correction. The electrons' responses are plain r²SCAN's. The spectrum is of independent electrons on a finer mesh, with the empty bands raised by HSE06's shift. Tauc's line is fitted where α is 100,000 to 400,000 per cm. The index is at 1550 nm, from that spectrum alone. The index leaves out the defects' absorption, below the Tauc gap or under 0.25 eV in r²SCAN. A nearly gapless cell's index can be a fifth from the others'.", "check_against_measurements": {"summary": "Against measurements on chalcogenide films and glasses, this method's mean error, and its root-mean-square error in a change, were: density 3% low and 4% (32 cases, and 1 with no value); Young's modulus 14% low and 20% (32 cases); index 7% high and 11% (18 cases); dielectric constant κ 4% high and 24% (8 cases, and 2 with no value); Tauc gap 22% low and 29% (27 cases). Over amorphous materials of all sorts, they were 1% high and 2% for 50 bond lengths, and 1% high and 13% for 53 coordination numbers. Between like materials the Tauc gap did no better than predicting no change. There were too few cases to judge dielectric constant κ. No formation energy or thermal conductivity was compared.", "properties": {"density": {"bar": "met", "least_change_taken_as_resolved": "10%"}, "Young's modulus": {"bar": "missed, with an error in a change of 20%, against a bar of 13% and 44% for predicting no change", "least_change_taken_as_resolved": "22%"}, "refractive index": {"bar": "missed, with an error in a change of 11%, against a bar of 3.5% and 22% for predicting no change", "least_change_taken_as_resolved": "13%"}, "mean bond length": {"bar": "missed, with an error in a change of 2.7% among films, against a bar of 2% and 22% for predicting no change", "least_change_taken_as_resolved": "4%"}, "mean coordination number": {"bar": "missed, with an error in a change of 13% (15% among films), against a bar of 10% and 69% for predicting no change", "least_change_taken_as_resolved": "17%"}}, "failed": {"Tauc gap, between like materials": "an error in a change of 29%, against a bar of 9% and 24% for predicting no change"}}, "atoms_in_the_cell": {"As": 30, "Ge": 26, "Te": 44}, "density_g_per_cm3": 5.204, "youngs_modulus_gpa": 25.778, "mean_coordination": 2.8, "mean_bond_length_angstrom": 2.607, "formation_energy_ev_per_atom": 0.076, "static_dielectric_constant": 21.632, "refractive_index": 4.217, "tauc_gap_ev": 0.52, "bulk_modulus_gpa": 18.31, "shear_modulus_gpa": 10.186, "electronic_dielectric_constant": 14.196, "hse06_gap_between_levels_at_gamma_ev": 1.065, "failures": [], "structure_from_the_learned_potential": {"cubic_cell_side_angstrom": 14.599, "positions_angstrom": {"As": [[4.001, 12.087, 0.238], [6.463, 10.638, 10.09], [0.908, 6.346, 1.769], [12.692, 1.467, 12.772], [13.07, 7.649, 6.579], [4.121, 10.992, 10.765], [3.266, 12.495, 8.982], [0.144, 8.495, 10.422], [10.698, 0.534, 6.671], [1.114, 8.82, 4.757], [14.494, 13.435, 13.898], [5.056, 12.566, 7.259], [1.488, 11.553, 13.62], [4.222, 9.647, 14.557], [2.527, 6.863, 5.362], [12.367, 8.748, 2.139], [4.563, 0.381, 6.8], [13.365, 6.617, 3.014], [13.92, 14.211, 11.646], [3.777, 1.214, 2.84], [10.118, 7.617, 2.171], [3.042, 10.202, 5.447], [6.552, 9.53, 13.771], [6.945, 12.713, 8.868], [1.715, 0.276, 0.131], [7.9, 4.872, 11.628], [9.462, 9.214, 7.551], [6.843, 7.379, 0.362], [8.241, 0.053, 6.453], [1.175, 0.733, 10.409]], "Ge": [[2.033, 10.83, 7.624], [13.029, 2.755, 2.596], [1.766, 8.576, 2.39], [5.287, 0.07, 4.432], [0.529, 10.232, 0.926], [9.273, 1.492, 2.603], [7.764, 10.703, 0.998], [9.347, 3.358, 0.655], [2.044, 14.511, 4.002], [6.2, 5.991, 13.05], [1.571, 2.945, 11.525], [1.25, 6.318, 7.407], [9.331, 0.765, 10.225], [8.826, 11.658, 7.566], [9.236, 7.44, 14.467], [10.014, 5.303, 3.967], [12.582, 2.641, 10.63], [7.319, 1.186, 11.704], [4.669, 12.675, 12.521], [5.366, 5.231, 7.873], [13.327, 9.179, 8.504], [1.781, 5.1, 3.774], [5.67, 12.162, 4.062], [14.151, 4.252, 7.824], [3.862, 4.049, 11.011], [5.912, 7.077, 9.441]], "Te": [[13.328, 8.866, 14.292], [5.776, 9.203, 7.959], [11.178, 9.186, 5.521], [4.363, 8.734, 2.42], [12.179, 5.019, 1.299], [14.259, 4.668, 10.767], [4.746, 3.962, 13.905], [9.855, 9.362, 12.838], [11.043, 9.583, 9.614], [2.311, 8.433, 8.891], [14.522, 3.545, 4.744], [4.014, 3.684, 3.798], [5.988, 6.24, 5.573], [11.754, 13.391, 5.031], [10.908, 2.669, 4.332], [1.95, 0.203, 6.567], [4.446, 7.32, 11.607], [10.903, 13.06, 8.405], [7.376, 1.71, 4.59], [8.384, 6.954, 10.148], [10.721, 13.887, 2.447], [1.009, 2.768, 14.131], [2.957, 4.307, 8.129], [6.956, 2.23, 14.21], [8.445, 12.395, 5.105], [6.967, 3.222, 8.318], [11.817, 5.666, 7.758], [10.413, 0.177, 12.624], [0.226, 10.975, 11.212], [5.164, 1.73, 10.108], [8.233, 9.252, 3.151], [14.44, 14.458, 2.621], [10.149, 11.318, 0.193], [14.144, 11.529, 7.674], [2.864, 12.039, 3.496], [6.422, 12.877, 1.516], [7.889, 4.777, 2.376], [13.792, 11.648, 2.726], [8.602, 5.537, 6.351], [10.03, 5.341, 13.126], [7.217, 13.224, 12.461], [10.25, 3.282, 9.812], [13.681, 1.32, 8.673], [3.379, 0.329, 12.489]]}}, "structure_relaxed_by_dft": {"cubic_cell_side_angstrom": 14.599, "positions_angstrom": {"As": [[3.79, 12.116, 0.203], [6.401, 10.626, 10.09], [0.882, 6.277, 1.751], [12.8, 1.176, 12.701], [12.883, 7.563, 6.325], [4.074, 11.019, 10.826], [3.171, 12.486, 9.051], [14.494, 8.197, 10.148], [10.749, 0.721, 6.815], [1.18, 8.733, 4.824], [0.12, 13.321, 13.761], [4.956, 12.571, 7.334], [1.68, 11.384, 13.605], [4.283, 9.681, 14.543], [2.554, 6.726, 5.339], [12.405, 8.722, 2.192], [4.545, 0.393, 6.854], [13.347, 6.537, 3.003], [14.147, 14.054, 11.472], [3.858, 1.085, 2.795], [10.148, 7.682, 2.098], [3.196, 10.051, 5.483], [6.641, 9.756, 13.775], [6.848, 12.737, 8.922], [1.895, 0.259, 14.57], [7.895, 4.967, 11.658], [9.391, 9.256, 7.652], [6.972, 7.571, 0.298], [8.345, 0.118, 6.483], [1.307, 0.78, 10.258]], "Ge": [[2.07, 10.756, 7.617], [12.728, 2.609, 2.827], [1.727, 8.526, 2.406], [5.301, 14.585, 4.5], [0.571, 10.228, 0.918], [9.21, 1.614, 2.739], [7.842, 10.9, 1.06], [8.977, 3.244, 0.648], [2.165, 14.286, 3.964], [6.211, 6.135, 13.072], [1.6, 2.966, 11.458], [1.322, 6.171, 7.428], [9.32, 0.542, 10.247], [8.779, 11.704, 7.652], [9.353, 7.618, 14.318], [9.875, 5.503, 3.872], [12.645, 2.474, 10.606], [7.401, 1.428, 11.872], [4.7, 12.716, 12.567], [5.339, 5.235, 7.848], [13.289, 9.105, 8.203], [1.722, 5.011, 3.751], [5.887, 12.121, 4.123], [14.068, 4.266, 7.762], [3.934, 4.098, 11.007], [5.89, 7.105, 9.411]], "Te": [[13.267, 9.024, 14.212], [5.727, 9.229, 7.918], [10.995, 9.195, 5.505], [4.354, 8.677, 2.368], [12.08, 4.889, 1.399], [14.194, 4.613, 10.782], [4.654, 4.242, 14.079], [9.858, 9.683, 12.801], [11.169, 9.648, 9.597], [2.264, 8.386, 8.918], [14.479, 3.468, 4.798], [3.964, 3.542, 3.81], [5.822, 6.304, 5.519], [12.258, 14.137, 5.015], [10.645, 2.935, 4.583], [1.95, 0.201, 6.494], [4.434, 7.403, 11.605], [10.802, 13.239, 8.607], [7.292, 1.745, 4.683], [8.363, 7.056, 10.182], [10.758, 14.057, 2.644], [0.958, 2.669, 14.05], [2.992, 4.152, 8.146], [6.464, 2.164, 14.464], [8.682, 12.478, 5.154], [7.113, 3.377, 8.243], [11.7, 5.629, 7.7], [10.559, 14.423, 12.511], [14.042, 10.375, 11.389], [5.337, 1.816, 10.095], [8.243, 9.306, 3.136], [0.064, 14.216, 2.434], [10.308, 11.346, 0.36], [14.197, 11.404, 7.346], [3.056, 11.842, 3.473], [6.741, 13.111, 1.78], [7.736, 4.873, 2.352], [13.773, 11.575, 2.746], [8.468, 5.724, 6.3], [10.013, 5.347, 13.162], [7.218, 13.353, 12.537], [10.293, 3.03, 9.801], [13.795, 1.288, 8.579], [3.517, 0.437, 12.417]]}}, "run_times": ["melt and quench on a learned NEP in LAMMPS, and an anneal on PET-MAD-S 1.6, 6 runs (100 atoms): 791 to 819 s each on 4 vCPUs (AMD EPYC).", "r²SCAN+rVV10 relaxation in VASP, 6 runs (100 atoms): 407 to 1,537 s each on 16 vCPUs (AMD EPYC, Intel Xeon).", "r²SCAN response to a field in VASP, 4 runs (100 atoms): 1,193 to 4,448 s each on 16 vCPUs (AMD EPYC, Intel Xeon).", "r²SCAN+rVV10 force constants in VASP, 4 runs (100 atoms): 478 to 1,143 s each on 16 vCPUs (AMD EPYC, Intel Xeon).", "r²SCAN+rVV10 elastic constants in VASP, 6 runs (100 atoms): 474 to 975 s each on 16 vCPUs (AMD EPYC, Intel Xeon).", "HSE06 levels in VASP, 4 runs (100 atoms): 143 to 263 s each on 16 vCPUs (AMD EPYC, Intel Xeon).", "r²SCAN optical spectrum in VASP, 4 runs (100 atoms): 509 to 665 s each on 16 vCPUs (AMD EPYC)."]}